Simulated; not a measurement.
{"formula": "Mg2CdZnS4", "space_group": "I-42m", "property": "point defect", "of": {"defect": "Cd vacancy"}, "method": {"name": "r²SCAN supercell at one k-point, searched from several starting structures in PBEsol, corrected for its size, and set against HSE06's band edges", "program": "VASP 6.6.1, with our DFT code for the band edges and the permittivity, and pydefect 0.10.1 for the correction", "known_error": "This sort of defect wasn't checked systematically, but donors' levels deeper than 0.1 eV were 0.4 eV from measured ones on average, and anion vacancies' 0.6 eV, and localised holes were up to 0.8 eV too deep; formation energies were 0.5 eV off for Schottky and Frenkel pairs, nearly all in halides, and a like calculation of neutral oxygen vacancies was 0.8 eV off."}, "notes": ["Charges from +4 to −2 were calculated, in a supercell of 48 atoms whose images lie 10.6 Å apart. There, at one mean-value k-point, away from Γ, VASP relaxed 34 defect structures with PBEsol, and then, with r²SCAN, the best at each charge that the defect held. A relaxation stops, often at its first step in the second functional, once it is predicted to gain under 4 meV more in the first or 8 meV in the second, and that gain is counted. One that runs out of steps may have up to 50 meV left. The size correction (after Kumagai and Oba) uses a static permittivity of 7.4 to 7.5 by axis.", "At a charge of 0 or above, the vacancy's holes can bond the anions around it in many ways. So further starting structures brought those anions together, or moved one towards the empty site. The most promising new structures, if any, were also relaxed in r²SCAN, and count where it finds them clearly lower. A still lower one isn't ruled out.", "The remaining notes are on the crystal's structure and ground state.", "The gap in r²SCAN is typically 20 to 30% too narrow, by our tests."], "caution": "Some of these results are doubtful; see the notes after them.", "values": {"host_band_gap_eV": 3.46, "stable_charges": [2, -1, -2], "transition_levels": [{"charges": "+2/-1", "above_valence_band_eV": null, "below_conduction_band_eV": null}, {"charges": "-1/-2", "above_valence_band_eV": 1.91, "below_conduction_band_eV": 1.55, "kind": "hole localised at the defect"}], "formation_energy_with_fermi_level_at_valence_band_top_eV": {"+4": 1.34, "+3": 1.25, "+2": 1.1, "0": 3.03, "-1": 3.8, "-2": 5.71}, "formation_energy_with_fermi_level_in_mid_gap_eV": 2.07, "growth_for_these_energies": {"favours_the_defect": "most", "chemical_potentials_from_elements_at_0_K_eV": {"Cd": -1.62}, "in_equilibrium_with": ["the phases into which the crystal would decompose, in its place", "elemental S", "solid CdS from the Materials Project"]}, "opposite_growth": {"chemical_potentials_from_elements_at_0_K_eV": {"Cd": 0.0}, "in_equilibrium_with": ["the phases into which the crystal would decompose, in its place", "elemental Cd"], "adds_to_formation_energy_eV": 1.62}, "unpaired_electrons": {"+2": 0, "-1": 1, "-2": 0}, "capture_of_a_carrier": {"charge_before": -1, "captures": "electron", "zero_phonon_line_eV": 1.55, "relaxation_energy_eV": 0.54, "mean_phonon_energy_meV": 32, "huang_rhys_factor": 16.8, "classical_barrier_to_nonradiative_capture_eV": 0.47, "emission_peak_if_radiative_eV": 1.01, "emission_width_at_300_K_eV": 0.42}}, "structure": {"cell": {"a": 5.669, "c": 11.184}, "sites": [["Mg", "4d", 0, 0.5, 0.25], ["Cd", "2a", 0, 0, 0], ["Zn", "2b", 0, 0, 0.5], ["S", "8i", 0.2348, 0.2348, 0.3748]], "relaxed_in": "r²SCAN", "starting_structure": "a calculated one from the Alexandria database"}, "ground_state": {"method": "r²SCAN", "program": "our DFT code", "energy_above_hull_meV_per_atom": 22, "magnetic_order": "none"}, "notes_on_the_results": {"notes": ["Aligned by the mean electrostatic potential, HSE06's valence-band top lies 0.44 eV below r²SCAN's, and its conduction-band bottom 0.12 eV above r²SCAN's, whose gap is 2.90 eV with the supercell's settings. Unless it is said below, a deep level stays put while those edges move, so its depth changes by that edge's shift.", "The level (+2/−1) isn't settled, since if the localised hole comes out too deep, it comes out too near the valence band. The crossing (+2/−2) doesn't depend on that, and lies 1.15 eV above the valence-band top. At the level (−1/−2) the hole is localised on a single S (one with 2 Mg and 1 Zn neighbours). Its energy is taken from the orbital that it empties, in the distorted cell with that orbital filled, since r²SCAN would spread it out, and moves with the valence-band top from r²SCAN to HSE06.", "At a charge of −2, its 4 nearest S (at first 2.55 Å away) move about 0.05 Å inwards. At a charge of +2, one S atom nearby moves 2.6 Å, into the empty site, and then has 2 S at 2.10 Å. At a charge of −1 the defect has the localised hole. 75% of its orbital is on one S, with 7% on another S nearby. The first S's bond to Zn, of 2.26 Å, lengthens by 0.11 Å, and its 2 bonds to Mg, of 2.38 Å, lengthen by 0.12 Å. The S moves 0.25 Å relative to those neighbours.", "At a charge of 0 it or the atoms near it can rearrange, but the best such structure that was found misses being stable by 0.13 eV where it comes nearest: one S atom nearby moves 1.1 Å towards the site, and then has 1 S at 2.12 Å and 2 Mg at 2.47 to 2.50 Å, while one other S atom moves 1.1 Å towards the site.", "These energies put the crystal 22 meV per atom above its competing phases of other formulas, which is within the functional's error, so it is taken as level with them, which narrows the chemical potentials' range or fixes them.", "At a charge of −1 the defect can capture an electron from the conduction-band bottom, which frees 1.55 eV. The atoms then move, by 3.0 amu^½ Å in mass-weighted distance, and give 0.54 eV to phonons, so the emission peaks at 1.01 eV. Of that relaxation, 0.16 eV is the correction for the cell's size, mostly for the ions' polarisation beyond it. The motion and its forces are only those within the cell. By the forces that set off that motion, the phonons' mean energy is 32 meV, and so the Huang–Rhys factor is 17. That makes the band 0.31 eV wide at half its height in the cold, and 0.42 eV at 300 K. The two states' parabolas cross 0.47 eV up, which is the classical barrier to capture without light. Any error in HSE06's gap passes into these energies. Stiff modes rule the phonons' mean energy, so the Huang–Rhys factor is a lower bound. In our tests in GaN, this method's emission peaks were 0.15 to 0.9 eV too low.", "These numbers aren't settled, and are only for information. Counted from the valence-band top, the runs put the level (+2/−1) at 0.90 eV.", "With the Fermi level less than 0.60 eV below the conduction-band bottom its energy is below zero, so it would form until it had pushed the Fermi level back.", "The size correction reaches 3.1 eV, so the energy at a charge of +4 and +3 is less sure. Only the nearest neighbours are listed, so longer bonds may be left out. HSE06 often makes so wide a gap too narrow, by a few tenths of an eV or, in the widest, by over 2 eV, so levels may lie further from one edge or both than is given, and one just inside the true gap may be missed. The edges' error also passes into the formation energies of charged states, and of those with a shallow or localised carrier."]}, "run_times": {"this_property": ["Our DFT code, r²SCAN single point (8 atoms, 75 k-points): 8 s on 4 vCPUs (AMD EPYC).", "Our DFT code, HSE06 single point (8 atoms, 75 k-points): 28 s on 16 vCPUs (AMD EPYC).", "Our DFT code, r²SCAN single point with band energies (8 atoms, 5×5×5 k-mesh, bands at 4 k-points): 10 s on 4 vCPUs (AMD EPYC).", "Our DFT code, r²SCAN DFPT Γ-point phonons, permittivity and Born charges with their ground state (8 atoms, 75 k-points, further k-points of its own for the field's response): 15 s on 16 vCPUs (AMD EPYC).", "pydefect, finite-size charge corrections, 40 runs: 2 to 5 s each on 4 vCPUs, summing to 1.9 min.", "Its runs, timed or not, include those on the perfect crystal, and any on an element, but not those behind its hull of competing phases."]}}